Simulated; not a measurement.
{"formula": "CaAgGe", "space_group": "Pnma", "property": "Bader charges", "method": {"name": "r²SCAN, with Bader's analysis of the density", "program": "our DFT code", "known_error": "In our tests on over 100 crystals, our DFT code's and VASP's mean charges of an element differed by 0.01 e in the median, and by about 0.3 e at most, in perchlorates, where our DFT code's match a calculation with all the electrons."}, "notes": ["Sites are numbered by element in the order of the structure's list, and are given only where an element's atoms differ by 0.05 e or more.", "A Bader charge is not an oxidation state: in a salt it's usually smaller, and in an alloy it also counts how the atoms share the space.", "Our own script averages the atoms' charges, and gives any maximum of the density on a bond between two like atoms of a non-metal or metalloid to those atoms.", "Electrons between the atoms, as in an electride, count as an atom's unless the density has a maximum there."], "structure": {"cell": {"a": 21.539, "b": 4.562, "c": 7.853}, "sites": [["Ca", "4c", 0.0002, 0.25, 0.2201], ["Ca", "4c", 0.1672, 0.25, 0.2913], ["Ca", "4c", 0.3338, 0.25, 0.2063], ["Ag", "4c", 0.0643, 0.25, 0.5814], ["Ag", "4c", 0.2635, 0.25, 0.5869], ["Ag", "4c", 0.4042, 0.25, 0.5801], ["Ge", "4c", 0.1029, 0.25, 0.9106], ["Ge", "4c", 0.2276, 0.25, 0.9159], ["Ge", "4c", 0.4266, 0.25, 0.907]], "relaxed_in": "r²SCAN", "starting_structure": "a calculated one from the Materials Project"}, "values": {"mean_charges_e": {"Ca": 1.39, "Ag": -0.59, "Ge": -0.8}, "charges_of_unlike_sites_e": {"Ge1": -0.73, "Ge2": -0.73, "Ge3": -0.95}, "mean_basin_volumes_Å3": {"Ca": 14.1, "Ag": 24.5, "Ge": 25.8}}, "ground_state": {"method": "r²SCAN", "program": "our DFT code", "energy_above_hull_meV_per_atom": 0, "magnetic_order": "none"}, "run_times": {"this_property": ["Our DFT code, r²SCAN single point with Bader charges (36 atoms, 140 k-points): 71 s on 16 vCPUs (AMD EPYC)."]}}